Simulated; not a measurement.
{"formula": "CsSnSbSe3", "space_group": "P2_1/m", "property": "orbital make-up of the electronic states", "method": {"name": "r²SCAN+rVV10, with Löwdin's projections of the states", "program": "our DFT code", "known_error": "In our tests on 61 crystals, our DFT code and VASP agreed within 0.05 eV on a centre and 1 point on a share nine times in ten, but another choice of orbitals often changes a share by 10 to 60% of itself, and typically moves a centre by 0.1 eV, or by 0.3 for an early metal's d and 0.7 for a metal's p."}, "notes": ["Our DFT code projects the states on free atoms' orbitals, made orthogonal by Löwdin's method, and our own script averages over energy, so counts and shares are approximate.", "A shell's centre is the mean energy of the middle 80% of its filled states, over all its element's atoms, and its marks are the means around their 10% and 90% points. Its count includes its share of the bonds, so a formally empty shell has one too.", "Energies are from the valence-band top, and states are counted down to −17 eV. A shell may have gaps between its marks, so its centre is a mean and needn't be a level. Weight in a distant band can pull a mark far out, and the centre too.", "The shares of the highest filled and the lowest empty state are means over any states that are degenerate with them. Those within 0.3 eV can differ, since a flatter band nearby can outweigh that state.", "The rest of the states lies in shells that aren't named, such as most elements' outer s, or in no orbital, as between the atoms. Most metals' empty p shells aren't projected on, so their neighbours' counts and shares take in part of that weight.", "The empty d shell of Cs isn't projected on, so the other atoms' shares take in part of that weight.", "These states are calculated without spin–orbit coupling, which would split Cs 5p, Sb 5p, Se 4p and Sn 5p.", "The remaining notes are on the crystal's structure and ground state.", "Without spin–orbit coupling, a narrow gap in r²SCAN+rVV10 of a compound of Sb, Te, Hg or Tl can be too wide as well as too narrow."], "structure": {"cell": {"a": 9.107, "b": 4.143, "c": 11.613, "beta": 112.19}, "sites": [["Cs", "2e", 0.2218, 0.25, 0.2625], ["Sn", "2e", 0.1413, 0.25, 0.5541], ["Sb", "2e", 0.6266, 0.25, 0.1499], ["Se", "2e", 0.1353, 0.25, 0.7824], ["Se", "2e", 0.6143, 0.25, 0.9143], ["Se", "2e", 0.6505, 0.25, 0.4225]], "relaxed_in": "r²SCAN+rVV10", "starting_structure": "a calculated one from the Alexandria database"}, "values": {"filled_shells": {"Cs 5p": {"electrons_per_atom": 6.0, "centre_eV": -9.18, "lower_mark_eV": -9.5, "upper_mark_eV": -8.9}, "Sn 5s": {"electrons_per_atom": 1.6, "centre_eV": -6.37, "lower_mark_eV": -10.3, "upper_mark_eV": -0.9}, "Sn 5p": {"electrons_per_atom": 2.1, "centre_eV": null, "lower_mark_eV": null, "upper_mark_eV": -1.2}, "Sb 5s": {"electrons_per_atom": 2.0, "centre_eV": -8.32, "lower_mark_eV": -12.5, "upper_mark_eV": -0.8}, "Sb 5p": {"electrons_per_atom": 2.4, "centre_eV": null, "lower_mark_eV": null, "upper_mark_eV": -2.7}, "Se 4p": {"electrons_per_atom": 4.6, "centre_eV": -2.66, "lower_mark_eV": -5.6, "upper_mark_eV": -1.0}}, "shares_within_0.3_eV_of_the_valence_band_top_percent": {"Se 4p": 56, "Sn 5s": 24, "Sn 5p": 11, "Sb 5s": 2, "Sb 5p": 2, "the rest": 6}, "shares_within_0.3_eV_of_the_conduction_band_bottom_percent": {"Sb 5p": 40, "Sn 5p": 18, "Se 4p": 16, "Sn 5s": 6, "the rest": 20}, "shares_of_the_highest_filled_state_percent": {"Se 4p": 54, "Sn 5s": 24, "Sn 5p": 13, "Sb 5p": 1, "Sb 5s": 1, "the rest": 6}, "shares_of_the_lowest_empty_state_percent": {"Sb 5p": 43, "Se 4p": 13, "Sn 5p": 13, "Sn 5s": 7, "the rest": 24}}, "ground_state": {"method": "r²SCAN+rVV10", "program": "our DFT code", "energy_above_hull_meV_per_atom": 42, "magnetic_order": "none"}, "notes_on_the_results": {"notes": ["Part of Sn 5p lies far down, among the s bands, which pull its lower mark down to −11.8 eV, and can pull its centre too, which comes out at −3.97 eV, so neither is given as a value.", "Part of Sb 5p lies far down, among the s bands, which pull its lower mark down to −11.3 eV, and can pull its centre too, which comes out at −4.55 eV, so neither is given as a value.", "The highest energy at which Cs 5p holds most of the states is −8.87 eV, with no empty range between that and the next filled states."]}, "run_times": {"this_property": ["Our DFT code, r²SCAN+rVV10 single point with density of states (12 atoms, 84 k-points, 588-point k-mesh for the density of states): 89 s on 16 vCPUs (Intel Xeon)."]}}